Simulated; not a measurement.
{"formula": "K4SrPu3O12", "space_group": "Im-3m", "property": "effective masses", "method": {"name": "r²SCAN without spin–orbit coupling or phonons, as the bare bands' conductivity masses, averaged over each edge's carriers at 300 K", "program": "The DFT code and BoltzTraP2 26.3.1", "known_error": "We have no test on magnets or on bands as narrow as its electrons', whose masses depend strongly on the functional, and whose real carriers often hop as small polarons."}, "notes": ["The distance to the next band is the least at one k-point, among the states within 0.1 eV of the edge.", "A density-of-states mass is that of one band with both spins which would hold as many carriers.", "The moments are held in their order, which a real crystal may have lost at 300 K. Another order, even of nearly the same energy, can halve or double a heavy mass.", "The calculated cell is nearly 4 copies of a smaller one. That folds the bands, so the next band can be the same one, brought from another wavevector.", "In reality an actinide's 5f bands are much changed by spin–orbit coupling and by correlation, which are left out, so the figures for any edge that is made of them are only a rough guide.", "The remaining notes are on the crystal's structure and ground state.", "A partly filled 5f shell has several states in r²SCAN, and a calculation can end in one that is up to 0.1 eV per atom above the lowest, with another gap and another ranking of the magnetic orders.", "r²SCAN puts the filled 5f levels of plutonium too high and the empty ones too low, so the real gap may be much wider than r²SCAN's, as it was by 1.5 to 2 eV in our tests of three dioxides.", "The ground state's two gaps alone don't show whether spin–orbit coupling has inverted the bands.", "With spin–orbit coupling a gap in r²SCAN is usually too narrow, unless the bands are inverted, so it needn't be nearer the real one than the gap without.", "r²SCAN can choose the wrong magnetic order, or give one to a crystal that really has none."], "caution": "Some of these results are doubtful; see the notes after them.", "values": {"electron_mass_mₑ": 3.3, "electron_density_of_states_mass_mₑ": 9.7, "effective_density_of_conduction_states_at_300_K_per_cm3": 7.6e+20, "distance_to_the_next_conduction_band_of_its_spin_eV": 0.0, "distance_to_the_conduction_bottom_of_the_other_spin_eV": 1.07, "hole_mass_mₑ": 1.4, "hole_density_of_states_mass_mₑ": 1.3, "effective_density_of_valence_states_at_300_K_per_cm3": 3.6e+19, "distance_to_the_next_valence_band_of_its_spin_eV": 0.26, "distance_to_the_valence_top_of_the_other_spin_eV": 1.29}, "structure": {"cell": {"a": 8.609}, "sites": [["K", "8c", 0.25, 0.25, 0.25], ["Sr", "2a", 0, 0, 0], ["Pu", "6b", 0, 0.5, 0.5], ["O", "12d", 0.25, 0, 0.5], ["O", "12e", 0.2802, 0, 0]], "relaxed_in": "r²SCAN", "starting_structure": "a calculated one from the Alexandria database"}, "ground_state": {"method": "r²SCAN", "program": "dft", "energy_above_hull_meV_per_atom": 0, "magnetic_order": "ferromagnetic"}, "notes_on_the_results": {"notes": ["Spin–orbit coupling, which is left out, takes much of r²SCAN's gap, so the real masses may be far from these, and even several times lighter.", "The gap of these bands, 0.42 eV, is well under HSE06's, 2.06, so their edges may be other states than the real ones, or have other shapes.", "The remaining notes are on the crystal's structure and ground state.", "The ground state's moments on plutonium are the spins alone, without the orbital moments that spin–orbit coupling brings. The real moments on plutonium, and their order, may be quite different, or they may vanish."]}, "run_times": {"this_property": ["r²SCAN single point with band energies, 7 runs (20 atoms, 256 k-points, spin-polarised): from 41 s (bands at 1 k-point) to 2.6 min (bands at 320 k-points) on 16 vCPUs (Intel Xeon), summing to 9.2 min.", "BoltzTraP2, band interpolation and Boltzmann transport (20 atoms, 9 bands, 439 irreducible k-points): 18 s on 4 vCPUs (AMD EPYC).", "Together these used 2.5 vCPU-hours."]}}